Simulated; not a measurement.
{"formula": "WMo3Se4S4", "space_group": "P3m1", "property": "surface energy and band edges", "of": {"face": "(0 0 0 1)", "terminations": ["S, with Mo at 1.54 Å, S at 3.07 Å and Se at 6.24 Å beneath it as cut", "S, with W at 1.54 Å, S at 3.08 Å and Se at 6.26 Å beneath it as cut"]}, "method": {"name": "r²SCAN+rVV10 on a slab, with HSE06 for the band edges that are marked so", "program": "dft", "known_error": "In our tests on ten faces, ionisation energies were on average 0.4 eV off in HSE06 and 0.8 in r²SCAN, and up to 1.1 and 1.7 too low (MgO), and seven faces' affinities 0.3 and 0.4 eV off on average, and up to 0.9 and 1.2; the surface energy is untested."}, "notes": ["Layers, chains or molecules can stay where they began, with forces under the limit, so the outer atoms' moves are unsure.", "The cut breaks no bond between nearest neighbours.", "The slab's two sides differ, so its energy and stress are their means, and any pair of numbers is in the order of the terminations.", "The slab is bare and stoichiometric. A learned potential (PET-OMat) chose its cut, and r²SCAN+rVV10 relaxed it from the crystal's own positions, with its middle held. A reconstruction may have been missed.", "The values leave out spin–orbit coupling."], "caution": "Some of these results are doubtful; see the notes after them.", "values": {"mean_surface_energy_J_per_m2": 0.19, "cleavage_energy_meV_per_A2": 23.9, "ionisation_energy_eV": [5.35, 5.28], "electron_affinity_eV": [4.75, 4.68], "ionisation_energy_hse06_eV": [5.53, 5.47], "electron_affinity_hse06_eV": [4.6, 4.54], "mean_tensile_surface_stress_averaged_over_directions_N_per_m": 0.0, "outer_atoms_move_out_from_slab_middle_A": [{"S": 0.0}, {"S": 0.0}]}, "structure": {"cell": {"a": 3.235, "c": 25.587}, "sites": [["W", "1a", 0, 0, 0], ["Mo", "1a", 0, 0, 0.4911], ["Mo", "1b", "1/3", "2/3", 0.2416], ["Mo", "1b", "1/3", "2/3", 0.7497], ["Se", "1a", 0, 0, 0.6839], ["Se", "1a", 0, 0, 0.8154], ["Se", "1b", "1/3", "2/3", 0.4254], ["Se", "1b", "1/3", "2/3", 0.5569], ["S", "1a", 0, 0, 0.1815], ["S", "1a", 0, 0, 0.3017], ["S", "1b", "1/3", "2/3", 0.0602], ["S", "1b", "1/3", "2/3", 0.9397]], "relaxed_in": "r²SCAN+rVV10", "starting_structure": "a calculated one from the Alexandria database", "slab": {"atoms": 24, "thickness_A": 51.2, "surface_cell": {"a": 3.23, "b": 3.23, "gamma": 120.0}}}, "ground_state": {"method": "r²SCAN+rVV10", "program": "dft", "energy_above_hull_meV_per_atom": 14, "magnetic_order": "none"}, "notes_on_the_results": {"notes": ["Those differ slightly, which adds to the error of any difference between the runs, and can by itself fail a check.", "Another cut of this face gives 0.2 J/m², as the mean of its two sides.", "The remaining notes are on the crystal's structure and ground state.", "At its size, the gap in r²SCAN+rVV10 is typically 20 to 40% too narrow, by our tests, and can be under half the real one."]}, "run_times": {"this_property": ["The learned potential PET-OMat, first guess at the structure, which DFT may not use (12 atoms): 14 s on 4 vCPUs (AMD EPYC).", "The learned potential PET-OMat, screening and relaxations of candidate slabs (at most 128 atoms, 15 faces): 8.1 min on 16 vCPUs (AMD EPYC).", "r²SCAN+rVV10 single point, 4 runs (24 atoms, 81 k-points, cell with vacuum): 8 to 13 s each on 16 vCPUs (AMD EPYC), summing to 42 s.", "r²SCAN+rVV10 single point, 5 runs (12 atoms): from 6 s (25 k-points, cell with vacuum) to 22 s (162 k-points) on 4 vCPUs, summing to 79 s.", "r²SCAN+rVV10 relaxation in a fixed cell, 4 runs (49 k-points, cell with vacuum): from 5 s (12 atoms, 2 steps) to 13 s (24 atoms, 2 steps) on 16 vCPUs (AMD EPYC), summing to 36 s.", "r²SCAN+rVV10 single point with band energies, 2 runs (24 atoms, 81 k-points, bands at 19 k-points, cell with vacuum): 21 to 23 s each on 16 vCPUs (Intel Xeon).", "r²SCAN+rVV10 single point with band energies (12 atoms, 144 k-points, bands at 1 k-point): 18 s on 4 vCPUs (Intel Xeon).", "HSE06 single point with band energies (12 atoms, 144 k-points, bands at 2 k-points): 63 s on 16 vCPUs (AMD EPYC).", "HSE06 single point (12 atoms, 144 k-points): 2.7 min on 16 vCPUs (AMD EPYC).", "HSE06 single point, 2 runs (12 atoms, 25 k-points, cell with vacuum): 12 to 15 s each on 16 vCPUs (AMD EPYC).", "Together these used 3.9 vCPU-hours.", "These runs were for 2 cuts of its faces together."]}}